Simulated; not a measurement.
{"formula": "CuNiZrTe3", "space_group": "C2/m", "property": "orbital make-up of the electronic states", "method": {"name": "r²SCAN, with Löwdin's projections of the states", "program": "our DFT code", "known_error": "In our tests on 61 crystals, our DFT code and VASP agreed within 0.05 eV on a centre and 1 point on a share nine times in ten, but another choice of orbitals often changes a share by 10 to 60% of itself, and typically moves a centre by 0.1 eV, or by 0.3 for an early metal's d and 0.7 for a metal's p."}, "notes": ["Our DFT code projects the states on free atoms' orbitals, made orthogonal by Löwdin's method, and our own script averages over energy, so counts and shares are approximate.", "A shell's centre is the mean energy of the middle 80% of its filled states, over all its element's atoms, and its marks are the means around their 10% and 90% points. Its count includes its share of the bonds, so a formally empty shell has one too.", "Energies are from the Fermi level, and states are counted down to −12 eV, or −17 for Zr 4d, Te 5s and Te 5p. A shell may have gaps between its marks, so its centre is a mean and needn't be a level. Weight in a distant band can pull a mark far out, and the centre too.", "Densities of states are of both spins, and are converged to about 5%, except beside narrow peaks and in dips. Those at the Fermi level are averaged over about 0.1 eV, so beside a steep edge they take in its tail.", "The rest of the states lies in shells that aren't named, such as most elements' outer s, or in no orbital, as between the atoms. Most metals' empty p shells aren't projected on, so their neighbours' counts and shares take in part of that weight.", "These states are calculated without spin–orbit coupling, which would split Te 5p.", "The remaining notes are on the crystal's structure and ground state.", "r²SCAN can give a metal moments that are too large, or that the real one lacks, and can choose the wrong order."], "caution": "The crystal's structure or ground state is in some doubt; see the notes after the results.", "structure": {"cell": {"a": 20.423, "b": 4.044, "c": 7.334, "beta": 100.68}, "sites": [["Cu", "4i", 0.0514, 0, 0.1472], ["Ni", "4i", 0.2795, 0, 0.5911], ["Zr", "4i", 0.3505, 0, 0.9568], ["Te", "4i", 0.0755, 0, 0.8147], ["Te", "4i", 0.2528, 0, 0.2311], ["Te", "4i", 0.4074, 0, 0.6406]], "relaxed_in": "r²SCAN", "starting_structure": "a calculated one, made by putting other elements into a structure from the Materials Project or the Crystallography Open Database and relaxing it with the learned potential PET-OMat"}, "values": {"filled_shells": {"Cu 3d": {"electrons_per_atom": 9.8, "centre_eV": -2.8, "lower_mark_eV": -3.8, "upper_mark_eV": -1.5}, "Ni 3d": {"electrons_per_atom": 8.9, "centre_eV": -1.76, "lower_mark_eV": -3.5, "upper_mark_eV": -0.5}, "Zr 4d": {"electrons_per_atom": 3.0, "centre_eV": -2.65, "lower_mark_eV": null, "upper_mark_eV": -0.6}, "Te 5s": {"electrons_per_atom": 1.8, "centre_eV": -11.52, "lower_mark_eV": -12.3, "upper_mark_eV": -8.1}, "Te 5p": {"electrons_per_atom": 4.5, "centre_eV": -3.15, "lower_mark_eV": -5.1, "upper_mark_eV": -0.9}}, "states_at_the_fermi_level_per_eV_per_atom": 0.41, "mean_states_per_eV_per_atom_in_ranges_from_the_fermi_level": {"−1.5 to 0 eV": 0.93, "−0.3 to 0 eV": 0.56, "0 to 0.3 eV": 0.23, "0 to 1.5 eV": 0.39}, "shares_at_the_fermi_level_percent": {"Ni 3d": 40, "Te 5p": 35, "Zr 4d": 14, "Cu 3d": 5, "Te 5s": 1, "the rest": 4}, "states_at_the_fermi_level_per_eV_per_atom_of_its_element": {"Cu 3d": 0.12, "Ni 3d": 0.98, "Zr 4d": 0.36, "Te 5s": 0.006, "Te 5p": 0.29}}, "ground_state": {"method": "r²SCAN", "program": "our DFT code", "energy_above_hull_meV_per_atom": 40, "magnetic_order": "antiferromagnetic"}, "notes_on_the_results": {"notes": ["Part of Zr 4d lies far down, among the s bands, which pull its lower mark down to −7.3 eV, so that isn't given as a value.", "Within 1.5 eV of the Fermi level the density of states, per eV and atom and averaged over about 0.1 eV, is highest (1.44) at −1.45 eV. Within 1.5 eV of the Fermi level it is lowest (0.11) at +0.65 eV.", "The remaining notes are on the crystal's structure and ground state.", "In its magnetic order, a distortion strains the crystal by up to 0.5% and shifts atoms by up to 0.06 Å, which is averaged out in the structure that is given."]}, "run_times": {"this_property": ["Our DFT code, r²SCAN single point with density of states (24 atoms, 100 k-points, 567-point k-mesh for the density of states, spin-polarised): 5.5 min on 16 vCPUs (AMD EPYC)."]}}